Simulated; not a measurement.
{"formula": "CaCu9Ag2", "space_group": "R-3m", "property": "plasma frequency and Fermi velocity", "method": {"name": "r²SCAN", "program": "The DFT code and BoltzTraP2 26.3.1", "known_error": "In our tests on 28 metals, its plasma frequencies missed the measured ones by 13% in the median and were mostly too high, most of all in the magnets Fe and FeSn, at 1.7 and 2.6 times the measured."}, "notes": ["BoltzTraP2 interpolated the bands from 968 irreducible k-points. The sums over the Fermi surface are at 300 K, without spin–orbit coupling. The plasma frequency is Drude's, unscreened. All electrons are taken to have one mean free path λ, which isn't calculated. Correlations that make electrons heavier are left out."], "structure": {"cell": {"a": 4.95, "c": 23.769}, "sites": [["Ca", "3a", 0, 0, 0], ["Cu", "3b", 0, 0, 0.5], ["Cu", "6c", 0, 0, 0.3337], ["Cu", "18h", 0.1651, 0.8349, 0.2484], ["Ag", "6c", 0, 0, 0.1457]], "relaxed_in": "r²SCAN", "starting_structure": "a calculated one from the Alexandria database"}, "values": {"plasma_frequency_eV": 5.35, "rms_fermi_velocity_1e5_m_per_s": 6.91, "resistivity_times_mean_free_path_1e-16_ohm_m2": 12.7, "lowest_plasma_frequency_eV": 5.07, "highest_plasma_frequency_eV": 5.85, "resistivity_times_mean_free_path_along_best_axis_1e-16_ohm_m2": 10.9, "resistivity_times_mean_free_path_along_worst_axis_1e-16_ohm_m2": 13.9}, "ground_state": {"method": "r²SCAN", "program": "dft", "energy_above_hull_meV_per_atom": 37, "magnetic_order": "none"}, "notes_on_the_results": {"notes": ["The plasma frequency is 5.07 eV in the ab plane and 5.85 along c, with a root mean square of 5.35. On their own k-mesh, these sums have 0.32 states per eV and atom at the Fermi level.", "The resistivity times λ is 13.9 × 10⁻¹⁶ Ω m² in the ab plane and 10.9 along c, with a harmonic mean of 12.7."]}, "run_times": {"this_property": ["r²SCAN single point with band energies (12 atoms, 256 k-points, bands at 58 k-points): 34 s on 4 vCPUs (Intel Xeon).", "r²SCAN single point with band energies, 7 runs (12 atoms, 256 k-points): from 12 s (bands at 484 k-points) to 34 s (bands at 320 k-points) on 16 vCPUs, summing to 2.4 min.", "BoltzTraP2, band interpolation and Boltzmann transport, 4 runs (12 atoms, 6 bands): from 11 s (396 irreducible k-points) to 13 s (968 irreducible k-points) on 4 vCPUs (AMD EPYC), summing to 48 s.", "Together these used 44 vCPU-minutes."]}}